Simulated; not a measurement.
{"property": "formation energy and charge levels of a defect in a 2D semiconductor or insulator", "host": "monolayer MoSe₂ (2H)", "formula": "MoSe2", "defect": "an interstitial of Ag inside the layer", "symbol": "Ag_i", "series": ["Interstitials in monolayer MoSe₂, with what is put in changing", "Monolayers with Ag as an interstitial, with the host changing"], "method": "Plane-wave PAW DFT, on a free-standing monolayer that repeats only in its plane, with no symmetry and no vibrations. r²SCAN+rVV10 made 10 rough relaxations in a cell of 48 sites at one k-point, from different sites, and from the lowest neutral shapes among 120 relaxations in a learned potential. The search had no starts from the learned potential PET-MAD. In 3,051 other cases its starts gave a neutral form over 0.1 eV (4% of a typical gap) below the other first starts' in 1.0%, and such a form of another defect in 2.4%. That test covered only neutral states.", "no_result": "No interstitial was found, since from every start the neutral atom came out of the layer or displaced another. In the lowest of their ends: One Ag lies 2.08 Å beyond the sheet's outer plane of atoms, in a hollow, with 3 Se at 2.82 Å.", "run_times": ["r²SCAN+rVV10 single point (48 atoms): 16 s on 4 vCPUs (AMD EPYC).", "r²SCAN+rVV10 rough relaxations of the search, up to eight in turn, in the DFT code, 2 runs (49 atoms): 168 to 2,840 s each on 4 vCPUs (AMD EPYC 9755).", "relaxations with a learned potential, and not DFT (49 atoms): 8 s on one shared H100."]}